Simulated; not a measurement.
{"property": "migration barrier of a dopant or an impurity", "host": "YF3", "host_structure": "orthorhombic", "guest": "Ar", "defect": "interstitial Ar", "charge": 0, "unpaired_electrons": 0, "choice_of_charge": "Only this charge was tried. It needn't be the stable one at a given Fermi level.", "definition": "The highest point of the lowest path that was found on which the guest can travel without end in at least one direction, counted from the defect's lowest form (a form is a relaxed local minimum), at a fixed charge and spin. As for diffusion in equilibrium, the path needn't pass through that form, though a guest that starts there has to get out of it first. The guest may take a host atom's site while that atom stays beside it (within 3.3 Å for the lowest form, unless the path has a lower one, and about 4.6 Å on the way, or 0.3 Å more in the larger cell). It leaves out the energy to form the defect, and any trapping at others.", "method": "Plane-wave PAW DFT in our DFT code, on the host's r²SCAN lattice, with the supercell fixed and all atoms free. Forms were relaxed from many starts and joined by climbing-image elastic bands, in r²SCAN at 420 eV, in 64 sites with one mean-value k-point. The search then went on from its low forms and hops in 256 sites with the Γ point. In all it took 130 relaxations and 95 bands in r²SCAN. r²SCAN's barrier is from single points on the deciding structures, at 520 eV with one mean-value k-point. HSE06's adds to each of those the change from r²SCAN to HSE06 in the 64-site cell, where both relaxed the forms and the bands. HSE06 had no search of its own. The barrier has no spin polarisation. Single points at 420 eV, with the searches' k-points, then tested the lowest form and the highest saddle against r²SCAN's triplet and, if that lay under 2.5 eV above, against a start with opposite spins. Warnings about magnetism can come from those. There is no zero-point, thermal, spin–orbit or added dispersion term.", "known_errors": "Against measured barriers of interstitials, r²SCAN missed 13 in covalent semiconductors, mostly silicon, by 0.11 eV on average (at worst 0.75 too low); 5 of H, Li and He in TiO₂, SnO₂ and In₂O₃ by 0.42 eV on average (at worst 1.15 too low); and 10 loosely measured ones, most in nitrides, by 0.43 eV on average (at worst 1.15 too low). HSE06 did about as well. None was of a halogen or in HfO₂, ZrO₂ or Al₂O₃, and a measured barrier can include trapping or be along a harder direction. The search can miss a lower form or path. A second one, with other random starts and twice the effort, moved 3 of 97 barriers by over 0.1 eV. VASP, on the same structures, came within 0.02 eV of 18 r²SCAN barriers of closed-shell defects in hosts with a gap, on average, and 0.11 at worst.", "doubts": ["Some of these results are doubtful; see the notes after them."], "migration_barrier_eV": {"r2SCAN": 0.31, "HSE06": 0.31}, "r2SCAN_barrier_is_for_travel": "along [0 1 0]", "directions": {"about": "These are r²SCAN's as relaxed, and those by extent count from form A. Directions and planes are in the conventional cell, and stand for their equivalents, which together may span more dimensions than one path does. All but the lowest had a lighter search, and so are upper bounds.", "r2SCAN_barriers_by_extent_of_travel_eV": {"along [0 1 0]": 0.31, "in all three dimensions": 0.98}}, "path": {"about": "Structures and energies here are r²SCAN's as relaxed, before the final single points, and energies count from form A. A letter stands for all of a form's copies by symmetry, and a hop may be taken either way. Up to five of the lowest forms are listed, with those on the path. Other atoms than those named may lie well off their sites.", "forms": {"A": {"r2SCAN_energy_eV": 0.0, "is": "Ar on a site of F, with a displaced F atom 4.3 Å from it. Nearest to the guest are 9 F at 2.58 to 2.99 Å, 2 Y at 2.62 to 2.72 Å, 1 Y at 3.00 Å and 1 F at 3.20 Å."}, "B": {"r2SCAN_energy_eV": 0.03, "is": "Ar 0.4 Å from a site of F, with a displaced F atom 4.1 Å from it. Nearest to the guest are 10 F at 2.56 to 3.12 Å and 3 Y at 2.70 to 2.85 Å."}, "C": {"r2SCAN_energy_eV": 0.04, "is": "Ar between the sites. Nearest to the guest are 7 F at 2.33 to 2.86 Å, 1 Y at 2.66 Å and 1 Y at 2.88 Å."}, "D": {"r2SCAN_energy_eV": 0.19, "is": "Ar on a site of F, with a displaced F atom 4.4 Å from it. Nearest to the guest are 10 F at 2.60 to 3.04 Å and 3 Y at 2.61 to 2.85 Å."}, "E": {"r2SCAN_energy_eV": 0.67, "is": "Ar 0.4 Å from a site of F, with a displaced F atom 2.6 Å from it. Nearest to the guest are 11 F at 2.50 to 3.06 Å and 3 Y at 2.63 to 2.79 Å."}}, "hops": [{"hop": 1, "between": ["C", "C"], "largest_moves": "Ar by 1.6 Å, F by 1.1 Å and F by 1.1 Å", "r2SCAN_energies_along_it_eV": [0.04, 0.18, 0.31, 0.26, 0.12, 0.04], "is_the_highest": true}, {"hop": 2, "between": ["C", "B"], "largest_moves": "F by 2.0 Å, F by 1.6 Å and Ar by 0.9 Å", "r2SCAN_energies_along_it_eV": [0.04, 0.11, 0.26, 0.29, 0.23, 0.1, 0.03]}, {"hop": 3, "between": ["B", "D"], "largest_moves": "F by 2.0 Å, F by 1.8 Å and F by 1.6 Å", "r2SCAN_energies_along_it_eV": [0.03, 0.08, 0.15, 0.2, 0.18, 0.22, 0.28, 0.25, 0.19]}, {"hop": 4, "between": ["A", "D"], "largest_moves": "F by 1.4 Å and F by 1.2 Å", "r2SCAN_energies_along_it_eV": [0.0, 0.09, 0.19, 0.24, 0.21, 0.19]}, {"hop": 5, "between": ["A", "A"], "largest_moves": "F by 1.0 Å and F by 1.0 Å", "r2SCAN_energies_along_it_eV": [0.0, 0.1, 0.22, 0.1, 0.0]}], "a_sequence_of_hops_that_repeats": [1, 2, 3, 4, 5, 4, 3, 2], "at_the_highest_saddle": "Nearest to the guest are 6 F at 2.38 to 2.54 Å, 2 Y at 2.66 to 2.81 Å and 1 F at 2.74 Å."}, "r2SCAN_as_relaxed_by_sites_in_the_supercell_eV": {"64": 0.23, "256": 0.31, "64, for the larger cell's form and saddle": 0.3}, "structures": {"about": "The cells are the host's r²SCAN ones. The atoms are those within 4.5 Å of the guest, in Å from it, as r²SCAN relaxed them. The saddle needn't lie beside the lowest form.", "space_group": "Pnma (62)", "conventional_cell_ang": [[6.374, 0.0, 0.0], [0.0, 6.862, 0.0], [0.0, 0.0, 4.377]], "supercell_ang": [[12.748, 0.0, -8.754], [-12.748, 0.0, -8.754], [0.0, 13.723, 8.754]], "lowest_form": ["Ar 0.00 0.00 0.00", "F -1.10 -1.50 -1.78", "F 2.15 1.16 -0.95", "Y 0.86 -0.17 2.47", "F -1.06 0.99 -2.19", "F 1.06 1.97 1.42", "F 2.09 -1.39 -0.94", "Y -2.60 -0.20 -0.77", "F 1.02 -2.23 1.35", "F -1.08 1.10 2.39", "F -2.18 1.90 0.11", "F -1.08 -1.41 2.40", "Y 0.85 -0.26 -2.87", "F -2.27 -2.25 0.27", "F 0.08 3.17 -0.72", "F 2.95 -0.15 1.54", "F 0.04 -3.59 -0.68", "F -3.42 -0.14 1.38", "Y -0.87 3.25 1.57", "F 1.10 2.03 -3.07", "Y 2.31 3.24 -0.09", "Y 3.93 -0.15 -0.62", "Y -0.88 -3.58 1.57", "F 1.19 -2.52 -2.88", "Y 2.25 -3.55 -0.14", "F 3.07 -0.13 -2.99", "F -0.55 -1.43 -4.03", "F 2.14 1.12 3.66", "Y -0.86 3.22 -2.86", "F 2.14 -1.46 3.64", "Y -2.44 -0.16 3.76", "F -0.19 -0.16 4.48"], "highest_saddle": ["Ar 0.00 0.00 0.00", "F 0.40 1.96 -1.28", "F -0.39 -2.37 0.08", "F 1.09 0.46 2.12", "F 2.14 -0.66 -1.05", "F -2.47 0.11 0.27", "F -1.20 -0.73 -2.12", "Y -1.12 1.53 1.87", "F -1.19 -0.72 2.36", "Y 2.30 1.60 -0.14", "F 0.78 2.73 1.19", "Y 0.70 -2.05 2.20", "Y 0.74 -2.01 -2.42", "Y -2.51 -2.03 -0.69", "F 0.93 0.17 -3.19", "F -2.19 2.66 0.14", "Y -0.92 1.52 -3.00", "F 2.82 -1.90 1.40", "F 2.00 -3.24 -0.94", "F -1.18 -3.26 -2.13", "F -3.12 1.45 -2.24", "F 4.12 0.21 0.13", "F -0.16 1.65 3.83", "F 3.20 1.53 -2.21", "F 3.30 1.56 2.14", "F -1.19 -3.31 2.38", "F -3.27 1.52 2.24", "F -3.47 -2.05 1.41", "F 2.04 -0.92 3.71", "F 2.10 3.70 -0.93", "Y -4.16 1.45 -0.20", "Y 3.90 -1.97 -0.65", "F -1.24 3.66 -2.17", "F 0.97 -4.17 1.32"]}, "notes_on_the_results": {"doubts": ["In r²SCAN another form that isn't compact lies up to 0.2 eV below the one that the barrier counts from. It isn't the zero here, so the barrier may be too low by that much, or the defect may break up before it travels."]}, "warnings_in_any_run_including_those_set_aside": {"cutoff_below_recommended": "The cutoff of 420 eV is below the recommended 510 eV.", "neb_end_point": "The last end point is at least 0.358 eV higher than another geometry on the same side of the energy maximum, so the barrier from this end point is underestimated.", "lost_moment": "An atom or the cell lost its initial magnetic moment."}, "run_times": ["a first look at one charge, with several r²SCAN relaxations side by side, in our DFT code (65 atoms): 123 s on 16 vCPUs (AMD EPYC).", "a stretch of the search, which is many r²SCAN relaxations and elastic bands, in our DFT code, 2 runs (65 to 257 atoms): 4,798 to 5,436 s each on 16 vCPUs (AMD EPYC).", "r²SCAN single point, in our DFT code, 2 runs (65 atoms): 12 to 16 s each on 16 vCPUs (AMD EPYC).", "r²SCAN single point, at the higher cutoff and on the finer mesh, in our DFT code, 6 runs (257 atoms): 76 to 113 s each on 16 vCPUs (AMD EPYC).", "relaxations in r²SCAN and then in HSE06, in our DFT code, 3 runs (65 atoms): 53 to 64 s each on 16 vCPUs (AMD EPYC).", "elastic bands in r²SCAN and then in HSE06, with their ends' relaxations, in our DFT code, 3 runs (65 atoms): 315 to 357 s each on 16 vCPUs (AMD EPYC).", "HSE06 single point, in our DFT code (65 atoms): 49 s on 16 vCPUs (Intel Xeon).", "r²SCAN single points that test a closed shell against spin-polarised states, in our DFT code, 3 runs (65 to 257 atoms): 41 to 288 s each on 16 vCPUs (AMD EPYC)."]}